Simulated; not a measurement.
{"formula": "MnB", "space_group": "Pnma", "property": "a calculation that gave no result", "of": {"calculation": "a search for hops in a learned potential", "settings": {"ion": "B", "by": "interstitial"}}, "method": {"name": "a search for hops in a learned potential, for the crystal as relaxed in r²SCAN", "program": "UPET 0.3.1, and the DFT code"}, "notes": ["The remaining notes are on the crystal's structure and ground state.", "r²SCAN can give a metal moments that are too large, or that the real one lacks, and can choose the wrong order."], "structure": {"cell": {"a": 5.482, "b": 2.957, "c": 4.107}, "sites": [["Mn", "4c", 0.1748, 0.25, 0.1225], ["B", "4c", 0.0339, 0.25, 0.6161]], "relaxed_in": "r²SCAN", "starting_structure": "a measured one from the Crystallography Open Database"}, "ground_state": {"method": "r²SCAN", "program": "dft", "energy_above_hull_meV_per_atom": 0, "magnetic_order": "ferromagnetic"}, "notes_on_the_results": {"notes": ["No barrier is given for interstitial B, since the search in the learned potential failed to reach the saddle of a hop that may decide the barrier. So DFT had no sound path to calculate. The search ran in the learned potential PET-OMat, in a supercell of 64 atoms that repeats every 8.2 Å, with the crystal's lattice held. The interstitial and its saddles were then relaxed again in a cell of 256 atoms (13.7 Å), whose energies are given. The interstitial can rest in several forms. Form A is at (0.17, 0.75, 0.10), with 2 B at 1.69 Å and 4 Mn at 1.81 to 2.07 Å. Form B, which is 0.39 eV higher, is at (0.41, 0.25, 0.33), with 3 B at 1.75 to 1.94 Å and 4 Mn at 1.81 to 1.98 Å. Energies are counted from the interstitial's lowest form. The interstitial's lowest hops are one from form A to form B, of 1.15 Å in the ac plane, with its saddle at 0.41 eV; one from form A to form A, of 2.48 Å, at 1.22 eV; one from form A to form A, in which 2 atoms move together, by 1.64 and 1.61 Å, at 1.48 eV; one from form A to form B, of 2.20 Å along ⟨121⟩, at 1.73 eV; one from form A to form B, in which 2 atoms move together, by 1.98 and 1.64 Å, at 1.75 eV in the smaller cell. A saddle that is given only for the smaller cell couldn't be followed into the larger. Of 26 candidate hops, 19 were followed to a saddle, and 12 of those proved to be several hops in a row. As the potential relaxes them, without DFT, the hops that it followed to a saddle cross the crystal along b at 1.22 eV, which is at best an upper limit. That figure doesn't count as a value. Halfway along, and roughly relaxed by the potential in the smaller cell, one hop whose saddle wasn't reached lies at 0.29 eV (though its saddle is probably over 0.39). The search broke down there, so that is no result. Its band had its highest image at 2.10 eV when given up, which is no result either. Every barrier, place, length and energy here, but the perfect crystal's, comes from structures that the learned potential relaxed and DFT didn't. Fixed settings of the search for hops, unless a run says otherwise: BFGS relaxes the defect's forms to 0.015 eV/Å or for 150 steps, whichever comes first. Each hop is first relaxed halfway along, in up to 5 of the roomiest ways past the atoms in between. Only hops that may bear on a barrier, and a few more, get a band, by one of those ways. Another way gets one only if its middle lies below that band's top, so a lower way can be missed. A band starts with 5 to 9 images between its ends, and has springs of 1 eV/Å² and the improved tangent. FIRE moves it to 0.3 eV/Å or for 25 steps, and then, with its top image climbing and looser limits for the others, to 0.04 eV/Å or for 80 steps. A band that passes a resting place is split there. A top image that hasn't settled is then moved on its own, by BFGS. A hop is given up if its ends relax to other places, if over 0.12 eV/Å is left on its top image, or if an atom jumps over 2.2 Å between images. In a larger cell BFGS relaxes each form and saddle to 0.01 eV/Å or for 110 steps, with a saddle kept from moving along its band. Any band still running 120 minutes into the search is stopped, and so is any relaxation at 180 minutes. Within one search, any second potential only recalculates the energies, with no atom moved, and its figures aren't given here."]}, "run_times": {"this_calculation": ["The learned potential PET-OMat, relaxations and nudged elastic bands for an interstitial's hops, then single points of the smaller cell in MACE-MPA-0 (65 atoms, at least 19 paths, minima and saddles relaxed again with 257 atoms): 31 min on 16 vCPUs (Intel Xeon)."]}}